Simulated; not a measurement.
{"what": "Modifying a surface, as before an etch: added HCl, on bare Si₀.₅Ge₀.₅(100), with buckled dimers (p(2×2))", "coverage": "6 HCl molecules in the cell, which is 4.9 per nm², or 3/4 for each (1×1) cell of the unreconstructed face", "series": "The coverage changes, through 1, 2, 4, 6 and 8 in the cell.", "method": "Plane-wave PAW DFT in our DFT code, with a smooth cutoff centred on 570 eV, a Γ-centred 3×3 mesh, a dipole correction, and Gaussian smearing of 0.02 eV, extrapolated to zero. Slabs and gases were relaxed in r²SCAN+rVV10. RPBE, rev-vdW-DF2 and HSE06 are single points on the r²SCAN+rVV10 structures and lattice, and of those only rev-vdW-DF2 has dispersion. The cell keeps the untreated lattice, so a modified layer can be strained. Energies have no zero-point, thermal or spin–orbit terms, and none is a barrier. Each slab's energy had a search for lower electronic states, spin-polarised ones included (a lighter one in HSE06). Each gas is the lowest of a few shapes, in each functional's own lowest spin, which needn't be the measured ground state.", "starting_surface": "Ge₂₈H₁₆Si₂₈, over 122.5 Å². The slab was cut from the bulk crystal, with 7 atomic layers and an H-capped back. The lowest 2 layers and their H are held. The alloy is one random arrangement, with each layer half Ge and every dimer Si–Ge, whereas Ge gathers at a real face.", "search": "Basin hopping with short anneals, on the learned potentials PET-MAD-XS and PET-MAD-S (1.6), which have no spin, tried 8,673 structures, with the added atoms on the surface, in its bonds and beneath it. From the lowest, 400 more were tried on another learned potential. The lowest structures at a neighbouring coverage (after a further search) and with other added elements were also tried here, first on a learned potential. The surface's own atoms could move, but none was added or lost. A structure didn't count if a molecule had come off (but for a hydride that hydrogen bonds hold), if two like added atoms had bonded, if one lay among the held atoms, or if it stood over 6 Å above the starting top. In a rebuilt layer Si and Ge could change places, so its mean, and its step from a plain overlayer, can include that gain. DFT calculated 20 of them and relaxed 14, with PET-MAD-S choosing the optimiser's steps. The lowest in this cell needn't be the real surface's form, nor one that it can reach.", "known_errors": "This kind's check against measurements passed for structures, and missed for energies and levels. In r²SCAN+rVV10, 25 bond lengths of adatoms on metals, Si and Ge were off by a mean 1.3% (0.03 Å), and the commonest site was right in all 30 layers, though for I on Ni(100) the lowest structure was a rebuilt one, and not the measured overlayer. It overbound H, O, Cl and I on metals by a mean 12% of the bond to the free atom (0.41 eV in 14 cases, against a mark of 8%), and by 28% in the four with a halogen. On those 14, rev-vdW-DF2 erred by 12% and RPBE by 5%. They take the lowest calculated coverage, which can be below the measured one. In r²SCAN+rVV10, eight changes of a work function, ionisation energy or electron affinity were off by a mean 38% (0.51 eV, against a mark of 25%), and 11 of 12 measured signs were right. The largest error was 87% (2.6 eV), for O on diamond, where the search found a rebuilt layer that the real surface needn't have. No binding energy was checked on a semiconductor. Against nine measured enthalpies of reactions among main-group gases, the bare electronic energies were off by a mean 2% (0.16 eV) in r²SCAN+rVV10, 8% in RPBE, 5% in rev-vdW-DF2 and 2% in HSE06. Against four of tungsten's fluorides, which also lack spin–orbit coupling, r²SCAN+rVV10 overbound by a mean 7% (0.9 eV). Removal energies haven't been checked against measurements, and aren't etch rates. They can jump by several eV between coverages, with how well the hole heals. Of about 1,600 whose remaining atoms another calculation also reached, a fifth were over 10% lower with the rest in its lowest known form. RPBE's removal energies can be far below the others'. In one test each on Si, TiN and HfO₂, relaxing the slabs in RPBE at its own volume raised them by 1, 5 and 19% (up to 0.65 eV), which closed under a fifth of that difference. A second search, twice as hard and from another seed, ended over 0.05 eV a cell above or below the first in 3 of 78 plain overlayers, and in 33 of 76 rebuilt layers. Those 33 differed by a median 3% of the mean reaction energy (0.04 eV), and four by over 10%. On the same structures and one k-point, VASP differed from our DFT code by a mean 0.7% in both 173 reaction energies (0.01 eV) and 100 removal energies (0.03 eV). Lower structures can still have been missed. A rebuilt layer's shift of levels depends on the structure that its search ended in, which all the methods share. In 76 such layers a second search moved it by a mean 22% (0.24 eV) in r²SCAN+rVV10, and by up to 2 eV, with a change of sign. It moved 78 plain overlayers' shifts by a mean 4%, and seven of those by 0.05 to 0.5 eV.", "lowest_structure_in_r²SCAN+rVV10": "Back bonds broken in the cell: 5. Added atoms that lie beneath a neighbour: 0. Atoms other than H, N, O, S and halogens that lie over 1.2 Å from the starting places that they best match: 1 Ge (up to 4.1 Å) and 1 Si (up to 3.0 Å; 1 lifted by over 1.5 Å, and at most 2.7). Still whole: 0 of the 6 HCl. New bonds among the surface's own atoms: 2 Ge–Ge and 1 Ge–Si.", "reaction_energies_eV (negative is downhill)": [{"reaction": "HCl(g) → HCl(surface, split or whole)", "mean_from_the_starting_surface": {"r²SCAN+rVV10": -2.04, "RPBE": -1.38, "rev-vdW-DF2": -1.75, "HSE06": -1.81}, "methods_on_its_sign": "they agree", "mean_from_4_to_6_in_the_cell": {"r²SCAN+rVV10": -1.0, "RPBE": -0.43, "rev-vdW-DF2": -0.88, "HSE06": -0.72}}], "taking_off_an_atom": {"about": "The energy to take one atom of the surface into the gas, alone or with ligands from within 5 Å. PET-MAD-S ranked up to 12 unlike atoms that have enough within that reach, mostly with only their own and the nearest others, and DFT relaxed what the easiest of those left behind. That had no further search, so each value is an upper bound on its reaction's energy in this cell. A lone atom was taken from a modified site. Bonds and moves are net changes, since a like atom can drop into the hole. Only these products were tried.", "from_this_surface": [{"leaves_as": "SiCl₃(g)", "its_unpaired_electrons_in_r²SCAN+rVV10": 1, "energy_eV": {"r²SCAN+rVV10": 2.94, "RPBE": 2.06, "rev-vdW-DF2": 2.85, "HSE06": 2.57}, "methods_on_the_sign": "they agree", "bonds_cut": {"Ge–Si": 1}, "its_ligands": "It had 3 of its 3 ligands already.", "atoms_tried": 1, "largest_move_of_the_rest_Å": 0.09}, {"leaves_as": "GeH(g)", "its_unpaired_electrons_in_r²SCAN+rVV10": 1, "energy_eV": {"r²SCAN+rVV10": 4.77, "RPBE": 3.96, "rev-vdW-DF2": 4.3, "HSE06": 4.63}, "methods_on_the_sign": "they agree", "bonds_cut": {"Ge–Ge": 3, "Ge–Si": 1, "Ge–H": 1}, "net_bonds_gained_by_the_rest": {"Ge–Ge": 1, "Ge–Si": 1}, "its_ligands": "It had none of its 1 ligand, and took 1 from other atoms.", "atoms_tried": 6, "largest_move_of_the_rest_Å": 1.98}, {"leaves_as": "SiCl₄(g)", "its_unpaired_electrons_in_r²SCAN+rVV10": 0, "energy_eV": {"r²SCAN+rVV10": 2.69, "RPBE": 1.6, "rev-vdW-DF2": 2.62, "HSE06": 2.17}, "methods_on_the_sign": "they agree", "bonds_cut": {"Ge–Si": 1, "Si–Cl": 1}, "its_ligands": "It had 3 of its 4 ligands, and took 1 from other atoms.", "atoms_tried": 1, "largest_move_of_the_rest_Å": 0.46}, {"leaves_as": "GeCl₄(g)", "its_unpaired_electrons_in_r²SCAN+rVV10": 0, "energy_eV": {"r²SCAN+rVV10": 4.64, "RPBE": 3.38, "rev-vdW-DF2": 4.53, "HSE06": 4.04}, "methods_on_the_sign": "they agree", "bonds_cut": {"Si–Cl": 4, "Ge–Ge": 3, "Ge–Si": 1}, "net_bonds_gained_by_the_rest": {"Ge–Si": 3}, "its_ligands": "It had none of its 4 ligands, and took 4 from other atoms.", "atoms_tried": 3, "largest_move_of_the_rest_Å": 2.42}], "from_the_starting_surface": [{"leaves_as": "Si(g)", "its_unpaired_electrons_in_r²SCAN+rVV10": 2, "energy_eV": {"r²SCAN+rVV10": 5.72, "RPBE": 4.77, "rev-vdW-DF2": 5.21, "HSE06": 5.53}, "methods_on_the_sign": "they agree", "bonds_cut": {"Ge–Si": 3}, "atoms_tried": 8, "largest_move_of_the_rest_Å": 0.72}, {"leaves_as": "Ge(g)", "its_unpaired_electrons_in_r²SCAN+rVV10": 2, "energy_eV": {"r²SCAN+rVV10": 5.24, "RPBE": 4.19, "rev-vdW-DF2": 4.74, "HSE06": 4.98}, "methods_on_the_sign": "they agree", "bonds_cut": {"Ge–Ge": 3, "Ge–Si": 1}, "net_bonds_gained_by_the_rest": {"Ge–Si": 1}, "atoms_tried": 8, "largest_move_of_the_rest_Å": 2.6}]}, "the_modified_layer": {"about": "All in r²SCAN+rVV10, as means over each group. For the surface's own atoms, two numbers are the values before and after the modification. Bonds are judged by distance. A back bond joins two of the starting surface's atoms, other than H and terminal groups, and counts as broken once it's 25% longer or another atom has gone into it. ICOHP (more negative for a stronger covalent bond, and not a bond energy) and the bond order ICOBI come from our DFT code's own, still provisional projection, and compare only between bonds of the same elements. Bader's charges are left out where their basins are in doubt. Löwdin's depend on the projection, and show only trends.", "added_atoms": [{"atoms": "6 Cl, bonded to 1 Si", "height_over_those_Å": 1.07, "Bader_charge_e": -0.77, "Löwdin_charge_e": -0.22, "Cl–Si": {"length_Å": 2.058, "ICOHP_eV": -7.17, "ICOBI": 0.88}}, {"atoms": "4 H, bonded to 1 Ge", "height_over_those_Å": 1.32, "Bader_charge_e": -0.28, "Löwdin_charge_e": 0.0, "H–Ge": {"length_Å": 1.529, "ICOHP_eV": -6.13, "ICOBI": 0.93}}, {"atoms": "2 H, bonded to 1 Si", "height_over_those_Å": 1.17, "Bader_charge_e": -0.65, "Löwdin_charge_e": -0.04, "H–Si": {"length_Å": 1.487, "ICOHP_eV": -6.14, "ICOBI": 0.93}}], "lowest_and_highest_added_atom_over_the_starting_top_Å": [-0.78, 3.05], "mean_distance_to_the_nearest_like_added_atom_Å": {"H": 3.06, "Cl": 3.47}, "the_surface's_atoms": [{"atoms": "4 Ge, bonded to 1 H of the added atoms", "rise_Å": -0.29, "Bader_charge_e": [-0.01, 0.23], "change_of_Löwdin_charge_e": 0.18, "back_bonds_an_atom": {"before": 3.2, "kept": 2.8, "broken": 0.5, "new": {"Ge": 0.2}}, "kept_back_bonds": {"to": "Ge, Si", "length_Å": [2.496, 2.425], "ICOHP_eV": [-4.68, -5.24], "ICOBI": [0.866, 0.905]}}, {"atoms": "1 Si, bonded to 1 Cl of the added atoms", "rise_Å": 0.45, "Bader_charge_e": [0.02, 0.83], "change_of_Löwdin_charge_e": 0.15, "back_bonds_an_atom": {"before": 3.0, "kept": 3.0}, "kept_back_bonds": {"to": "Ge, Si", "length_Å": [2.379, 2.386], "ICOHP_eV": [-5.58, -5.37], "ICOBI": [0.984, 0.891]}}, {"atoms": "1 Si, bonded to 2 Cl of the added atoms", "rise_Å": 0.54, "Bader_charge_e": [-0.15, 1.23], "change_of_Löwdin_charge_e": 0.42, "back_bonds_an_atom": {"before": 3.0, "kept": 2.0, "broken": 1.0}, "kept_back_bonds": {"to": "Si", "length_Å": [2.327, 2.346], "ICOHP_eV": [-5.86, -5.59], "ICOBI": [0.984, 0.885]}}, {"atoms": "1 lifted Si, bonded to 3 Cl of the added atoms", "rise_Å": 2.73, "Bader_charge_e": [0.21, 2.26], "change_of_Löwdin_charge_e": 0.66, "back_bonds_an_atom": {"before": 3.0, "kept": 0.0, "broken": 3.0, "new": {"Ge": 1.0}}}, {"atoms": "2 Si, bonded to 1 H of the added atoms", "rise_Å": 0.21, "Bader_charge_e": [0.07, 0.82], "change_of_Löwdin_charge_e": 0.01, "back_bonds_an_atom": {"before": 3.5, "kept": 3.0, "broken": 0.5}, "kept_back_bonds": {"to": "Ge, Si", "length_Å": [2.375, 2.375], "ICOHP_eV": [-5.48, -5.43], "ICOBI": [0.946, 0.919]}}], "broken_back_bonds_in_the_cell": 5}, "levels_eV": {"about": "The edges are the highest filled and lowest empty levels on the mesh, from the vacuum over the top face. The whole slab's are often states of its untreated back, so the upper half's take only levels with a third or more of their weight above about the starting slab's middle, and can jump by 1 eV or more as a level crosses that share. They are a thin slab's, which may be surface states, and aren't the bulk's ionisation energy or electron affinity.", "edges": {"r²SCAN+rVV10": {"before": {"whole_slab": [-5.28, -4.82], "upper_half": [-5.28, -4.82]}, "after": {"whole_slab": [-5.66, -4.11], "upper_half": [-5.66, -4.11]}}, "HSE06": {"before": {"whole_slab": [-5.42, -4.61], "upper_half": [-5.42, -4.61]}, "after": {"whole_slab": [-5.92, -3.97], "upper_half": [-5.92, -3.97]}}}, "rise_of_the_vacuum_level_over_the_held_atoms'_potential": {"r²SCAN+rVV10": 0.29, "RPBE": 0.39, "rev-vdW-DF2": 0.39, "HSE06": 0.38}}, "other_structures": {"others_that_r²SCAN+rVV10_relaxed_to_within_0.01_to_0.2_eV_a_cell": 3}, "structure": {"about": "Relaxed in r²SCAN+rVV10, in Cartesian Å, and without its 48 deepest atoms.", "cell": [[11.067, 0.0, 0.0], [0.0, 11.067, 0.0], [0.0, 0.0, 29.0]], "added": ["Cl 10.87 7.27 14.59", "Cl 10.59 4.00 14.28", "Cl 2.30 5.52 13.30", "Cl 5.54 10.93 13.01", "H 8.02 3.08 12.66", "H 2.85 2.48 12.62", "H 8.31 8.20 12.57", "H 5.66 5.55 12.49", "Cl 1.32 9.91 12.42", "Cl 9.97 1.07 12.39", "H 2.17 7.67 10.84", "H 3.42 8.94 10.76"], "others": ["Si 0.25 5.69 13.38", "Ge 7.69 3.37 11.19", "Ge 10.49 6.05 11.19", "Ge 3.26 2.18 11.18", "Si 0.09 10.99 11.15", "Ge 8.74 7.82 11.15", "Si 6.00 5.12 11.10", "Si 5.02 0.48 11.10", "Ge 4.19 4.08 9.95", "Ge 6.84 1.47 9.94", "Si 9.73 9.62 9.91", "Ge 9.58 4.20 9.90", "Ge 1.27 6.89 9.89", "Si 1.45 1.33 9.84", "Si 6.98 6.85 9.83", "Si 4.19 9.78 9.81", "Ge 8.32 0.01 8.62", "Si 5.58 8.32 8.58", "Si 0.03 2.79 8.58", "Ge 2.71 5.45 8.57", "Si 2.74 11.02 8.42", "Ge 0.03 8.37 8.42", "Si 8.29 5.54 8.38", "Ge 5.52 2.78 8.37"]}, "run_times": ["r²SCAN+rVV10 relaxation of the starting surface in our DFT code, with other functionals' single points (72 atoms): 2,432 s on 16 vCPUs (Intel Xeon).", "r²SCAN+rVV10 relaxations of a gas in our DFT code, with other functionals' single points, 7 runs (1 to 5 atoms): 71 to 582 s each on 8 vCPUs (AMD EPYC).", "relaxations with the treatment undone, on the learned potential PET-MAD-S (1.6): 27 s on 16 vCPUs (Intel Xeon).", "r²SCAN+rVV10 relaxations of the surfaces that products leave behind, in our DFT code, with other functionals' single points, 3 runs (71 to 82 atoms): 1,730 to 9,944 s each on 16 vCPUs (AMD EPYC, Intel Xeon).", "HSE06 single points in our DFT code, from r²SCAN+rVV10's states, 2 runs (71 to 84 atoms): 4,249 to 8,685 s each on 32 vCPUs (AMD EPYC 9755).", "basin hopping on the learned potentials PET-MAD-XS and PET-MAD-S (1.6), 3 runs (84 atoms): 1,477 to 2,084 s each on 16 vCPUs (AMD EPYC).", "random changes to structures, with no calculation, 2 runs: 5 to 6 s each on 4 vCPUs (AMD EPYC).", "relaxations with a learned potential, and not DFT, 4 runs (84 atoms): 1 to 20 s each on one shared H100.", "r²SCAN+rVV10 relaxations of a coverage's candidates in our DFT code, with other functionals' single points (84 atoms): 1,963 s on 16 vCPUs (AMD EPYC).", "HSE06 single points in our DFT code, from r²SCAN+rVV10's states (82 atoms): 49 s on one H100."]}